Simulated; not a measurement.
{"series": "Al(dmap)I2* (dmap is 1-dimethylamino-2-propoxide, C5H12NO), on the clean faces of conductors", "what_changes": "the face", "about": "These values are gathered from the members' own records, and the series may have further members that aren't given here. A pair of members is compared in the methods that have both. The methods disagree on it if two put it in opposite orders, each by more than any stated margin, and it's otherwise too close to tell if one is within that margin. Signs are counted likewise. A percentage is null where the mean size is within the margin. Agreement between methods doesn't show that they're right.", "quantities": [{"quantity": "the energy of Al(dmap)I2(g) → Al(dmap)I2*, in eV", "methods_and_checks": ["Plane-wave PAW DFT. rev-vdW-DF2 made the structures and vibrations, from starts that learned potentials proposed, and r²SCAN+rVV10, optB88-vdW and RPBE are single points on those structures. optB88-vdW is close kin to rev-vdW-DF2, so their agreement shows little, and RPBE has no dispersion, so it binds large fragments too weakly. A star marks what is adsorbed. Each fragment is alone in its cell on a clean face, where a film that grows is crowded and rough. Energies are electronic, with no zero-point energy unless they say so. Against 9 binding energies of H, O and small molecules on Ru, Rh and Ir, derived from measurements, the mean absolute error was 0.33 eV (29% of the mean size) in rev-vdW-DF2, 0.49 (43%) in r²SCAN+rVV10, 0.33 (29%) in optB88-vdW and 0.29 (25%) in RPBE. In rev-vdW-DF2, all of them were too strong. RPBE's error is mostly that of NH₃ and two alkanes, which it binds too weakly or not at all. In rev-vdW-DF2, 7 differences between them of over 0.2 eV (0.61 on average) were 25% off, and 100% had the right sign. So rev-vdW-DF2 missed our pass mark (0.2 eV and 25%, with differences under 50% off and 85% right in sign). Trends between faces are barely tested. No measured case had a halogen, a precursor or a large ligand, or was on Mo or a compound. In all 26 whole reactions that were checked against tabulated enthalpies (of metal halides, carbonyls and RuO₄), all four methods put the way from the gaseous precursor to the film too far uphill, by a mean 1.6 to 1.9 eV a molecule (47% to 57% of the mean size). Their spread doesn't show this error, and how it's shared among the steps is unknown."], "members": [{"member": "NiAl(100)", "note": "In DFT 4 of its 6 starts didn't stay whole, and the lowest of those became Al(dmap)I* + I*, so this minimum may be a high and short-lived one, whose energy is no guide to how strongly the face binds it.", "rev-vdW-DF2": -2.94, "r²SCAN+rVV10": -3.08, "optB88-vdW": -3.07, "RPBE": -1.19}, {"member": "NiAl(110)", "note": "It is 0.66 eV higher in rev-vdW-DF2 in the lowest pose found with no bond past the usual limit. In DFT 6 of its 8 starts didn't stay whole, and the lowest of those became Al(dmap)I* + I*, so this minimum may be a high and short-lived one, whose energy is no guide to how strongly the face binds it.", "rev-vdW-DF2": -1.75, "r²SCAN+rVV10": -1.97, "optB88-vdW": -1.76, "RPBE": 0.24}, {"member": "Ni₂Al₃(10-11)", "note": "In DFT 3 of its 5 starts didn't stay whole, and the lowest of those became Al(dmap)I* + I*, so this minimum may be a high and short-lived one, whose energy is no guide to how strongly the face binds it.", "rev-vdW-DF2": -2.44, "r²SCAN+rVV10": -2.51, "optB88-vdW": -2.54, "RPBE": -0.8}, {"member": "η₂-CuAl(001)", "note": "In DFT 1 of its 7 starts didn't stay whole, and the lowest of those became Al(dmap)I* + I*, so this minimum may be a high and short-lived one, whose energy is no guide to how strongly the face binds it.", "rev-vdW-DF2": -2.41, "r²SCAN+rVV10": -2.58, "optB88-vdW": -2.56, "RPBE": -0.72}, {"member": "θ-CuAl₂(001)", "note": "In DFT 1 of its 4 starts didn't stay whole, and the lowest of those became Al(dmap)I* + I*, so this minimum may be a high and short-lived one, whose energy is no guide to how strongly the face binds it.", "rev-vdW-DF2": -2.15, "r²SCAN+rVV10": -2.18, "optB88-vdW": -2.27, "RPBE": -0.63}, {"member": "θ-CuAl₂(101)", "note": "In DFT 3 of its 4 starts didn't stay whole, and the lowest of those became Al(dmap)I* + I*, so this minimum may be a high and short-lived one, whose energy is no guide to how strongly the face binds it.", "rev-vdW-DF2": -1.5, "r²SCAN+rVV10": -1.7, "optB88-vdW": -1.61, "RPBE": 0.1}], "agreement": {"margin": 0.05, "all methods but RPBE": {"on_each_member's_sign": {"agree": 6, "disagree": 0}, "on_each_pair's_order": {"agree": 14, "disagree": 0, "too_close_to_tell": 1}}, "all methods": {"on_each_member's_sign": {"agree": 4, "disagree": 2}, "on_each_pair's_order": {"agree": 13, "disagree": 2}}, "r²SCAN+rVV10 against rev-vdW-DF2": {"on_each_member's_sign": {"agree": 6, "disagree": 0}, "on_each_pair's_order": {"agree": 14, "disagree": 0, "too_close_to_tell": 1}, "mean_difference": -0.138, "mean_absolute_difference_as_percent_of_the_mean_size": 6.3, "mean_absolute_difference_in_changes_between_members_as_percent_of_their_mean_size": 14.4}, "optB88-vdW against rev-vdW-DF2": {"on_each_member's_sign": {"agree": 6, "disagree": 0}, "on_each_pair's_order": {"agree": 14, "disagree": 0, "too_close_to_tell": 1}, "mean_difference": -0.103, "mean_absolute_difference_as_percent_of_the_mean_size": 4.7, "mean_absolute_difference_in_changes_between_members_as_percent_of_their_mean_size": 8.4}, "RPBE against rev-vdW-DF2": {"on_each_member's_sign": {"agree": 4, "disagree": 2}, "on_each_pair's_order": {"agree": 13, "disagree": 1, "too_close_to_tell": 1}, "mean_difference": 1.7, "mean_absolute_difference_as_percent_of_the_mean_size": 77.3, "mean_absolute_difference_in_changes_between_members_as_percent_of_their_mean_size": 29.9}}}]}